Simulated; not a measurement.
{"material": "Pd₂B on 4H-SiC(0001)", "family": "contacts to silicon carbide", "design": {"semiconductor": "4H-SiC", "face": "(0001)", "contact": "Pd2B"}, "name": "Pd₂B on 4H-SiC(0001)", "semiconductor": "4H-SiC", "semiconductor_face": "(0001)", "contact": "Pd2B", "contact_structure": "relaxed from COD 1511294", "contact_space_group": "Pnnm", "spin": "none, so any magnetic order is left out", "terminating_element": null, "segregated_element": null, "method": "Periodic cells of alternating semiconductor and contact, each with two interfaces and its own orientation of the contact, which takes the strain. The learned potential PET-MAD chose each cell's endings and arrangement. Our DFT code then relaxed all but the semiconductor's middle in r²SCAN (PAW, 480 eV). A barrier joins r²SCAN's Fermi level to the bulk's HSE06 band edges through the electrostatic potential in that middle, with spin–orbit coupling in the valence edge. It is the named face's, and the interface energy is the mean of that face's and the opposite one's. The interface energy is against the bulk semiconductor and the strained contact, whose strain energy is the learned potential's, at the chemical potentials given, which are in the middle of any range that is left free, and against the pure element for any added atoms. That with no reservoir has each cell at the potentials that favour it least, of those that the two crystals allow. A relaxation has settled once its forces are under 0.12 eV/Å and the next step promises under 0.03 eV, or once they are under 0.35 eV/Å and two steps have gained under 0.03 eV.", "check_against_measurements": {"summary": "This method failed its comparison with measurements on such contacts. Against 8 published barriers of cleanly laid or reacted contacts on bare 6H-SiC, it was 0.39 eV off (root mean square), and 0.18 eV too high on average. Seven more, on oxygen-covered 3C-SiC, were 0.71 eV too low. Over all 15, the difference between two contacts was 0.51 eV off, which is worse than the 0.41 eV of predicting none, and had the right sign in only 12 of 23 pairs that differ by 0.2 eV or more. Most compounds, and interface energies, are unchecked. The calculated gaps are 0.11 to 0.14 eV under the measured ones in Hara's thesis (Kyoto University). So these values are this method's, and aren't known to be a real contact's.", "properties": {}}, "notes": ["on this polar face the barrier is rough, as the potential's slope in the semiconductor's middle is followed in a straight line to the face", "every interface is clean and at 0 K; the search lets the outer 3 to 4 Å of each crystal mix, which for a reactive metal can take up most or all of the contact, as that may be only 11 Å thick", "the search is short and can miss the lowest arrangement, and the barriers have no image lowering or band bending", "the k-mesh is shifted to leave out the zone's centre, so states at a band's very edge aren't sampled; a negative barrier means that the Fermi level lies in the band, and its size is rough", "VASP supplied the band edges' small steps from the k-mesh to the true extrema, and the spin–orbit shift", "the search could add or remove outer atoms, so the element that meets the contact needn't be the one that usually ends this face"], "electron_barrier_eV": 1.65, "hole_barrier_eV": 1.49, "hse06_band_gap_eV": 3.14, "interface_energy_J_per_m2": 1.39, "interface_energy_with_no_reservoir_J_per_m2": 1.93, "values_are": "means over the cells", "cells_without_a_result": 0, "barrier_standard_error_eV": 0.19, "barrier_standard_error_is": "from the 0.27 eV by which such a contact's cells usually scatter", "chemical_potentials_against_the_elements_eV": {"Si": -0.36, "C": -0.36, "Pd": -0.21, "B": -0.43}, "cells": [{"contact_face": "(100)", "contact_strains_percent": [3.7, -2.2], "area_angstrom2": 32.8, "formula": "C32B10Pd24Si36", "electron_barrier_eV": 1.76, "hole_barrier_eV": 1.38, "interface_energy_J_per_m2": 1.18, "rough_electron_barrier_at_the_opposite_face_eV": 0.32, "k_mesh": [6, 6, 1], "largest_force_eV_per_angstrom": 0.092, "relaxation_settled": true, "thickest_mixed_layer_angstrom": 0.0, "contact_atoms": 34, "contact_atoms_over_3.6_angstrom_from_the_semiconductors": 24, "structure_from_the_learned_potential": {"lattice_angstrom": [[6.152, 0.0, 0.0], [-3.076, 5.327, 0.0], [2.999, -1.828, 35.792]], "species": ["Pd", "Pd", "Pd", "Pd", "B", "B", "Pd", "Pd", "Pd", "Pd", "Si", "Si", "Si", "Si", "C", "C", "C", "C", "Si", "Si", "Si", "Si", "C", "C", "C", "C", "Si", "Si", "Si", "Si", "C", "C", "C", "C", "Si", "Si", "Si", "Si", "C", "C", "C", "C", "Si", "Si", "Si", "Si", "C", "C", "C", "C", "Si", "Si", "Si", "Si", "C", "C", "C", "C", "Si", "Si", "Si", "Si", "C", "C", "C", "C", "Si", "Si", "Si", "Si", "C", "C", "C", "C", "Si", "Si", "Si", "Si", "Pd", "Pd", "Pd", "Pd", "B", "B", "Pd", "Pd", "Pd", "Pd", "B", "B", "Pd", "Pd", "Pd", "Pd", "B", "B", "Pd", "Pd", "Pd", "Pd", "B", "B"], "cartesian_positions_angstrom": [[4.65, 0.912, -13.738], [3.114, 3.571, -13.738], [-0.068, 3.509, -13.686], [1.472, 0.846, -13.681], [1.554, 4.448, -12.778], [3.091, 1.784, -12.763], [1.593, 2.7, -11.428], [3.139, 0.022, -11.428], [3.014, 5.289, -11.204], [4.552, 2.625, -11.19], [-1.455, 4.491, -9.757], [0.091, 1.814, -9.757], [2.972, 1.71, -9.723], [1.449, 4.383, -9.723], [-1.535, 4.439, -7.876], [0.003, 1.775, -7.876], [3.072, 1.771, -7.866], [1.535, 4.436, -7.867], [3.081, 3.552, -7.244], [4.618, 0.889, -7.244], [-0.004, 3.547, -7.23], [1.534, 0.883, -7.228], [-0.0, 3.55, -5.35], [1.537, 0.886, -5.348], [3.076, 3.551, -5.359], [4.614, 0.887, -5.359], [1.538, 4.439, -4.716], [3.076, 1.775, -4.716], [-1.539, 4.438, -4.713], [-0.001, 1.774, -4.713], [1.538, 4.44, -2.836], [3.076, 1.776, -2.836], [-1.538, 4.44, -2.836], [0.0, 1.776, -2.836], [0.0, 0.0, -2.205], [-1.538, 2.664, -2.205], [3.076, 0.0, -2.205], [1.538, 2.664, -2.205], [0.0, 0.0, -0.312], [-1.538, 2.664, -0.312], [3.076, 0.0, -0.312], [1.538, 2.664, -0.312], [1.538, 4.44, 0.312], [3.076, 1.776, 0.312], [-1.538, 4.44, 0.312], [0.0, 1.776, 0.312], [1.538, 4.44, 2.199], [3.076, 1.776, 2.199], [-1.538, 4.44, 2.199], [0.0, 1.776, 2.199], [0.0, 3.552, 2.83], [1.538, 0.888, 2.83], [3.076, 3.552, 2.83], [4.614, 0.888, 2.83], [0.0, 3.553, 4.727], [1.538, 0.89, 4.727], [3.076, 3.554, 4.725], [4.615, 0.89, 4.725], [1.539, 4.442, 5.35], [3.077, 1.778, 5.348], [-1.538, 4.441, 5.352], [-0.0, 1.777, 5.353], [3.078, 1.778, 7.236], [1.539, 4.442, 7.238], [-0.001, 1.777, 7.244], [-1.538, 4.441, 7.243], [1.54, 2.666, 7.866], [0.001, 5.33, 7.866], [3.075, 5.328, 7.875], [4.612, 2.665, 7.875], [1.54, 2.669, 9.761], [0.003, 5.332, 9.761], [4.611, 2.666, 9.784], [3.073, 5.33, 9.784], [-1.531, 4.448, 10.409], [0.007, 1.784, 10.409], [1.531, 4.44, 10.418], [3.069, 1.776, 10.417], [1.428, 4.373, 12.776], [2.966, 1.709, 12.776], [-1.503, 4.454, 12.81], [0.035, 1.79, 12.81], [4.523, 2.605, 13.809], [2.986, 5.269, 13.809], [4.659, 0.905, 15.087], [3.121, 3.568, 15.087], [-0.035, 3.519, 15.132], [1.503, 0.856, 15.133], [-0.01, 5.311, 16.216], [1.528, 2.648, 16.216], [2.999, 1.72, 17.404], [1.461, 4.384, 17.405], [-1.607, 4.389, 17.434], [-0.07, 1.726, 17.434], [4.579, 2.634, 18.567], [3.041, 5.298, 18.566], [3.116, 3.563, 19.76], [4.654, 0.899, 19.759], [0.032, 3.559, 19.726], [1.571, 0.896, 19.724], [-0.011, 5.311, 20.856], [1.527, 2.648, 20.856]]}, "structure_relaxed_in_r2scan": {"lattice_angstrom": [[6.152, 0.0, 0.0], [-3.076, 5.327, 0.0], [2.958, -1.84, 35.745]], "species": ["Pd", "Pd", "Pd", "Pd", "B", "B", "Pd", "Pd", "Pd", "Pd", "Si", "Si", "Si", "Si", "C", "C", "C", "C", "Si", "Si", "Si", "Si", "C", "C", "C", "C", "Si", "Si", "Si", "Si", "C", "C", "C", "C", "Si", "Si", "Si", "Si", "C", "C", "C", "C", "Si", "Si", "Si", "Si", "C", "C", "C", "C", "Si", "Si", "Si", "Si", "C", "C", "C", "C", "Si", "Si", "Si", "Si", "C", "C", "C", "C", "Si", "Si", "Si", "Si", "C", "C", "C", "C", "Si", "Si", "Si", "Si", "Pd", "Pd", "Pd", "Pd", "B", "B", "Pd", "Pd", "Pd", "Pd", "B", "B", "Pd", "Pd", "Pd", "Pd", "B", "B", "Pd", "Pd", "Pd", "Pd", "B", "B"], "cartesian_positions_angstrom": [[4.61, 0.89, -13.692], [3.073, 3.553, -13.691], [-0.071, 3.518, -13.678], [1.468, 0.854, -13.677], [1.509, 4.427, -12.722], [3.047, 1.762, -12.719], [1.561, 2.682, -11.303], [3.103, 0.016, -11.3], [3.054, 5.315, -11.253], [4.592, 2.65, -11.251], [-1.53, 4.444, -9.767], [0.007, 1.78, -9.766], [3.072, 1.776, -9.733], [1.538, 4.44, -9.731], [-1.534, 4.44, -7.882], [0.003, 1.776, -7.882], [3.074, 1.774, -7.868], [1.537, 4.438, -7.868], [3.08, 3.553, -7.238], [4.618, 0.89, -7.239], [-0.002, 3.549, -7.24], [1.536, 0.885, -7.24], [-0.001, 3.551, -5.354], [1.537, 0.887, -5.354], [3.079, 3.553, -5.35], [4.617, 0.89, -5.35], [1.537, 4.439, -4.719], [3.074, 1.775, -4.719], [-1.535, 4.441, -4.717], [0.003, 1.777, -4.717], [1.538, 4.44, -2.836], [3.076, 1.776, -2.836], [-1.538, 4.44, -2.836], [0.0, 1.776, -2.836], [0.0, 0.0, -2.205], [-1.538, 2.664, -2.205], [3.076, 0.0, -2.205], [1.538, 2.664, -2.205], [0.0, 0.0, -0.312], [-1.538, 2.664, -0.312], [3.076, 0.0, -0.312], [1.538, 2.664, -0.312], [1.538, 4.44, 0.312], [3.076, 1.776, 0.312], [-1.538, 4.44, 0.312], [0.0, 1.776, 0.312], [1.538, 4.44, 2.199], [3.076, 1.776, 2.199], [-1.538, 4.44, 2.199], [0.0, 1.776, 2.199], [0.0, 3.552, 2.83], [1.538, 0.888, 2.83], [3.076, 3.552, 2.83], [4.614, 0.888, 2.83], [0.001, 3.551, 4.72], [1.54, 0.888, 4.72], [3.08, 3.552, 4.718], [4.617, 0.89, 4.718], [1.542, 4.44, 5.345], [3.079, 1.777, 5.348], [-1.535, 4.44, 5.353], [0.003, 1.776, 5.353], [3.082, 1.778, 7.227], [1.545, 4.441, 7.223], [0.004, 1.775, 7.237], [-1.534, 4.439, 7.238], [1.546, 2.667, 7.86], [0.009, 5.329, 7.86], [3.08, 5.326, 7.876], [4.618, 2.663, 7.876], [1.55, 2.667, 9.746], [0.012, 5.332, 9.746], [4.621, 2.662, 9.775], [3.084, 5.326, 9.775], [-1.517, 4.445, 10.417], [0.021, 1.781, 10.417], [1.54, 4.437, 10.407], [3.078, 1.773, 10.408], [1.33, 4.354, 12.749], [2.868, 1.691, 12.749], [-1.576, 4.444, 12.785], [-0.038, 1.78, 12.785], [4.46, 2.603, 13.806], [2.922, 5.266, 13.806], [4.554, 0.88, 15.033], [3.016, 3.544, 15.033], [-0.134, 3.501, 15.134], [1.404, 0.838, 15.134], [-0.11, 5.291, 16.205], [1.428, 2.628, 16.205], [2.929, 1.716, 17.356], [1.391, 4.38, 17.356], [-1.691, 4.368, 17.416], [-0.153, 1.705, 17.416], [4.503, 2.62, 18.55], [2.965, 5.283, 18.549], [3.004, 3.53, 19.711], [4.542, 0.866, 19.712], [-0.061, 3.529, 19.703], [1.477, 0.866, 19.702], [-0.103, 5.28, 20.839], [1.435, 2.616, 20.839]]}}, {"contact_face": "(001)", "contact_strains_percent": [3.7, -2.1], "area_angstrom2": 49.2, "formula": "C48B15Pd35Si54", "electron_barrier_eV": 1.54, "hole_barrier_eV": 1.59, "interface_energy_J_per_m2": 1.59, "rough_electron_barrier_at_the_opposite_face_eV": 1.62, "k_mesh": [6, 4, 1], "largest_force_eV_per_angstrom": 0.119, "relaxation_settled": true, "thickest_mixed_layer_angstrom": 0.5, "contact_atoms": 50, "contact_atoms_over_3.6_angstrom_from_the_semiconductors": 29, "structure_from_the_learned_potential": {"lattice_angstrom": [[0.0, 5.327, 0.0], [-9.227, 0.0, 0.0], [-0.712, 0.4, 35.091]], "species": ["Pd", "Pd", "Pd", "B", "Pd", "B", "B", "Pd", "Pd", "Pd", "B", "Pd", "Pd", "Pd", "Pd", "B", "Pd", "Si", "Si", "Si", "Si", "Si", "C", "C", "C", "C", "C", "C", "Si", "Si", "Si", "Si", "Si", "Si", "C", "C", "C", "C", "C", "C", "Si", "Si", "Si", "Si", "Si", "Si", "C", "C", "C", "C", "C", "C", "Si", "Si", "Si", "Si", "Si", "Si", "C", "C", "C", "C", "C", "C", "Si", "Si", "Si", "Si", "Si", "Si", "C", "C", "C", "C", "C", "C", "Si", "Si", "Si", "Si", "Si", "Si", "C", "C", "C", "C", "C", "C", "Si", "Si", "Si", "Si", "Si", "Si", "C", "C", "C", "C", "C", "C", "Si", "Si", "Si", "Si", "Si", "Si", "C", "C", "C", "C", "C", "C", "Si", "Si", "Si", "Si", "Si", "Si", "Pd", "Pd", "Pd", "Pd", "Pd", "Si", "Pd", "Pd", "B", "B", "B", "B", "Pd", "Pd", "Pd", "Pd", "B", "B", "Pd", "Pd", "Pd", "Pd", "B", "B", "Pd", "Pd", "Pd", "Pd", "B", "B", "Pd", "Pd", "Pd", "Pd"], "cartesian_positions_angstrom": [[-8.751, 0.356, -14.12], [-1.932, 2.021, -14.127], [-6.48, 2.072, -14.042], [-3.113, 3.877, -14.06], [-4.275, 0.346, -14.023], [-7.594, 3.895, -13.974], [-0.732, 1.164, -12.69], [-1.872, 4.681, -12.582], [-8.684, 2.902, -12.494], [-4.206, 2.985, -12.468], [-5.62, 1.322, -12.355], [-6.506, 4.75, -12.336], [-4.092, 0.382, -11.214], [-1.698, 2.114, -11.09], [-8.866, 0.195, -11.071], [-3.071, 3.808, -10.679], [-6.132, 1.978, -10.117], [-1.275, 4.289, -9.844], [-7.505, 4.105, -9.743], [-8.904, 2.079, -9.702], [-4.915, 4.161, -9.687], [-3.614, 2.029, -9.67], [-1.51, 4.434, -7.933], [-3.126, 1.788, -7.878], [-9.205, 1.787, -7.866], [-7.66, 4.418, -7.854], [-4.646, 4.43, -7.836], [-6.157, 1.78, -7.831], [-1.541, 0.9, -7.326], [-7.661, 0.877, -7.271], [-3.078, 3.57, -7.265], [-4.66, 0.884, -7.237], [-9.205, 3.559, -7.232], [-6.157, 3.514, -7.184], [-9.227, 3.556, -5.345], [-1.541, 0.888, -5.398], [-6.152, 3.548, -5.31], [-7.692, 0.88, -5.355], [-3.068, 3.558, -5.364], [-4.614, 0.883, -5.34], [-7.689, 4.442, -4.716], [-9.228, 1.771, -4.738], [-4.61, 4.439, -4.719], [-6.155, 1.766, -4.719], [-1.537, 4.446, -4.732], [-3.074, 1.774, -4.738], [-7.69, 4.44, -2.836], [-9.227, 1.776, -2.836], [-4.614, 4.44, -2.836], [-6.152, 1.776, -2.836], [-1.538, 4.44, -2.836], [-3.076, 1.776, -2.836], [-6.152, 5.327, -2.205], [-7.69, 2.664, -2.205], [-3.076, 5.327, -2.205], [-4.614, 2.664, -2.205], [0.0, 0.0, -2.205], [-1.538, 2.664, -2.205], [-6.152, 5.327, -0.312], [-7.69, 2.664, -0.312], [-3.076, 5.327, -0.312], [-4.614, 2.664, -0.312], [0.0, 0.0, -0.312], [-1.538, 2.664, -0.312], [-7.69, 4.44, 0.312], [-9.227, 1.776, 0.312], [-4.614, 4.44, 0.312], [-6.152, 1.776, 0.312], [-1.538, 4.44, 0.312], [-3.076, 1.776, 0.312], [-7.69, 4.44, 2.199], [-9.227, 1.776, 2.199], [-4.614, 4.44, 2.199], [-6.152, 1.776, 2.199], [-1.538, 4.44, 2.199], [-3.076, 1.776, 2.199], [-9.227, 3.552, 2.83], [-1.538, 0.888, 2.83], [-6.152, 3.552, 2.83], [-7.69, 0.888, 2.83], [-3.076, 3.552, 2.83], [-4.614, 0.888, 2.83], [-9.223, 3.552, 4.725], [-1.536, 0.892, 4.724], [-6.152, 3.55, 4.73], [-7.688, 0.888, 4.731], [-3.076, 3.554, 4.723], [-4.616, 0.889, 4.73], [-7.688, 4.438, 5.354], [-9.225, 1.779, 5.351], [-4.615, 4.439, 5.35], [-6.153, 1.776, 5.359], [-1.536, 4.441, 5.337], [-3.077, 1.779, 5.344], [-1.535, 4.444, 7.217], [-3.078, 1.779, 7.232], [-4.613, 4.439, 7.242], [-9.225, 1.783, 7.246], [-7.688, 4.438, 7.252], [-6.156, 1.776, 7.264], [-3.068, 5.329, 7.848], [-1.544, 2.674, 7.852], [-9.233, 5.33, 7.856], [-4.609, 2.664, 7.873], [-6.148, 5.321, 7.882], [-7.694, 2.67, 7.891], [-1.551, 2.678, 9.745], [-3.054, 5.321, 9.739], [-0.012, 5.331, 9.752], [-4.605, 2.656, 9.787], [-6.14, 5.308, 9.797], [-7.693, 2.671, 9.833], [-6.135, 1.758, 10.417], [-4.575, 4.435, 10.422], [-0.054, 1.76, 10.408], [-7.707, 4.501, 10.436], [-3.051, 1.754, 10.443], [-1.532, 4.442, 10.442], [-8.155, 2.926, 12.31], [-3.858, 0.248, 12.469], [-1.395, 1.59, 12.49], [-3.934, 2.917, 12.567], [-8.105, 0.267, 12.667], [-5.969, 1.493, 12.829], [-1.384, 4.258, 12.862], [-5.997, 4.258, 13.692], [-0.21, 2.716, 14.063], [-2.509, 0.362, 14.197], [-8.213, 4.171, 14.394], [-3.846, 4.304, 14.451], [-7.292, 2.154, 14.824], [-2.435, 2.572, 14.882], [-0.41, 0.615, 14.93], [-4.718, 1.002, 14.951], [-1.459, 1.598, 16.476], [-6.067, 1.588, 16.4], [-0.212, 3.368, 16.286], [-4.874, 3.468, 16.262], [-7.22, 5.038, 16.246], [-2.584, 5.075, 16.369], [-8.326, 4.269, 17.858], [-3.815, 4.246, 17.875], [-0.268, 0.759, 17.951], [-4.932, 0.75, 17.934], [-7.189, 2.437, 17.922], [-2.61, 2.442, 17.946], [-1.438, 1.608, 19.458], [-6.066, 1.58, 19.495], [-0.258, 3.451, 19.465], [-4.924, 3.423, 19.458], [-7.216, 5.078, 19.468], [-2.64, 5.097, 19.454]]}, "structure_relaxed_in_r2scan": {"lattice_angstrom": [[0.0, 5.327, 0.0], [-9.227, 0.0, 0.0], [-0.708, 0.459, 35.107]], "species": ["Pd", "Pd", "Pd", "B", "Pd", "B", "B", "Pd", "Pd", "Pd", "B", "Pd", "Pd", "Pd", "Pd", "B", "Pd", "Si", "Si", "Si", "Si", "Si", "C", "C", "C", "C", "C", "C", "Si", "Si", "Si", "Si", "Si", "Si", "C", "C", "C", "C", "C", "C", "Si", "Si", "Si", "Si", "Si", "Si", "C", "C", "C", "C", "C", "C", "Si", "Si", "Si", "Si", "Si", "Si", "C", "C", "C", "C", "C", "C", "Si", "Si", "Si", "Si", "Si", "Si", "C", "C", "C", "C", "C", "C", "Si", "Si", "Si", "Si", "Si", "Si", "C", "C", "C", "C", "C", "C", "Si", "Si", "Si", "Si", "Si", "Si", "C", "C", "C", "C", "C", "C", "Si", "Si", "Si", "Si", "Si", "Si", "C", "C", "C", "C", "C", "C", "Si", "Si", "Si", "Si", "Si", "Si", "Pd", "Pd", "Pd", "Pd", "Pd", "Si", "Pd", "Pd", "B", "B", "B", "B", "Pd", "Pd", "Pd", "Pd", "B", "B", "Pd", "Pd", "Pd", "Pd", "B", "B", "Pd", "Pd", "Pd", "Pd", "B", "B", "Pd", "Pd", "Pd", "Pd"], "cartesian_positions_angstrom": [[-8.763, 0.266, -14.123], [-1.953, 1.958, -14.126], [-6.487, 2.001, -14.048], [-3.1, 3.793, -14.072], [-4.286, 0.258, -14.049], [-7.549, 3.862, -13.98], [-0.721, 1.144, -12.713], [-1.894, 4.658, -12.608], [-8.704, 2.89, -12.549], [-4.23, 2.93, -12.452], [-5.512, 1.186, -12.476], [-6.502, 4.678, -12.242], [-4.05, 0.38, -11.207], [-1.695, 2.127, -11.108], [-8.88, 0.228, -11.081], [-3.049, 3.798, -10.699], [-6.104, 2.121, -10.03], [-1.226, 4.252, -9.831], [-7.589, 4.125, -9.73], [-8.916, 2.08, -9.696], [-4.864, 4.176, -9.683], [-3.598, 2.037, -9.668], [-1.511, 4.441, -7.941], [-3.127, 1.8, -7.877], [-9.207, 1.801, -7.861], [-7.665, 4.435, -7.845], [-4.65, 4.452, -7.835], [-6.16, 1.799, -7.835], [-1.541, 0.906, -7.328], [-7.672, 0.891, -7.261], [-3.079, 3.58, -7.262], [-4.656, 0.9, -7.234], [-9.21, 3.568, -7.216], [-6.16, 3.54, -7.179], [-9.23, 3.563, -5.336], [-1.544, 0.894, -5.398], [-6.154, 3.555, -5.307], [-7.692, 0.888, -5.35], [-3.072, 3.566, -5.363], [-4.619, 0.892, -5.34], [-7.691, 4.449, -4.713], [-9.232, 1.776, -4.736], [-4.612, 4.447, -4.718], [-6.157, 1.775, -4.715], [-1.54, 4.454, -4.73], [-3.076, 1.781, -4.738], [-7.69, 4.44, -2.836], [-9.227, 1.776, -2.836], [-4.614, 4.44, -2.836], [-6.152, 1.776, -2.836], [-1.538, 4.44, -2.836], [-3.076, 1.776, -2.836], [-6.152, 5.327, -2.205], [-7.69, 2.664, -2.205], [-3.076, 5.327, -2.205], [-4.614, 2.664, -2.205], [0.0, 0.0, -2.205], [-1.538, 2.664, -2.205], [-6.152, 5.327, -0.312], [-7.69, 2.664, -0.312], [-3.076, 5.327, -0.312], [-4.614, 2.664, -0.312], [0.0, 0.0, -0.312], [-1.538, 2.664, -0.312], [-7.69, 4.44, 0.312], [-9.227, 1.776, 0.312], [-4.614, 4.44, 0.312], [-6.152, 1.776, 0.312], [-1.538, 4.44, 0.312], [-3.076, 1.776, 0.312], [-7.69, 4.44, 2.199], [-9.227, 1.776, 2.199], [-4.614, 4.44, 2.199], [-6.152, 1.776, 2.199], [-1.538, 4.44, 2.199], [-3.076, 1.776, 2.199], [-9.227, 3.552, 2.83], [-1.538, 0.888, 2.83], [-6.152, 3.552, 2.83], [-7.69, 0.888, 2.83], [-3.076, 3.552, 2.83], [-4.614, 0.888, 2.83], [-9.227, 3.557, 4.722], [-1.539, 0.897, 4.723], [-6.155, 3.556, 4.725], [-7.691, 0.893, 4.729], [-3.079, 3.56, 4.72], [-4.618, 0.895, 4.727], [-7.691, 4.444, 5.35], [-9.228, 1.785, 5.351], [-4.617, 4.446, 5.347], [-6.156, 1.784, 5.357], [-1.539, 4.448, 5.338], [-3.079, 1.786, 5.344], [-1.54, 4.454, 7.215], [-3.082, 1.792, 7.228], [-4.616, 4.452, 7.233], [-9.23, 1.794, 7.246], [-7.694, 4.45, 7.241], [-6.161, 1.79, 7.259], [-3.072, 5.344, 7.85], [-1.55, 2.688, 7.86], [-9.238, 5.34, 7.86], [-4.612, 2.68, 7.872], [-6.154, 5.333, 7.874], [-7.7, 2.687, 7.89], [-1.558, 2.71, 9.746], [-3.056, 5.346, 9.731], [-0.019, 5.345, 9.743], [-4.613, 2.68, 9.774], [-6.149, 5.333, 9.769], [-7.694, 2.69, 9.823], [-6.137, 1.776, 10.407], [-4.592, 4.465, 10.395], [-0.066, 1.774, 10.405], [-7.708, 4.528, 10.434], [-3.056, 1.784, 10.442], [-1.541, 4.471, 10.465], [-8.124, 2.89, 12.274], [-3.823, 0.125, 12.477], [-1.369, 1.522, 12.536], [-3.942, 2.795, 12.589], [-8.073, 0.238, 12.716], [-5.944, 1.388, 12.819], [-1.337, 4.191, 12.949], [-5.971, 4.2, 13.668], [-0.169, 2.664, 14.038], [-2.452, 0.299, 14.184], [-8.157, 4.148, 14.397], [-3.844, 4.277, 14.452], [-7.277, 2.144, 14.818], [-2.472, 2.513, 14.893], [-0.391, 0.62, 14.973], [-4.758, 0.952, 14.96], [-1.446, 1.613, 16.501], [-6.067, 1.57, 16.411], [-0.214, 3.357, 16.286], [-4.866, 3.445, 16.282], [-7.206, 5.016, 16.256], [-2.613, 5.118, 16.387], [-8.349, 4.263, 17.87], [-3.804, 4.232, 17.897], [-0.263, 0.749, 17.964], [-4.945, 0.722, 17.95], [-7.19, 2.456, 17.91], [-2.611, 2.439, 17.964], [-1.435, 1.601, 19.474], [-6.093, 1.592, 19.48], [-0.237, 3.407, 19.484], [-4.923, 3.392, 19.477], [-7.225, 5.088, 19.468], [-2.644, 5.102, 19.462]]}}], "notes_on_the_results": {"notes": ["the search could add or remove atoms at the chemical potentials given, as if from a reservoir, and the interface energy includes what that gained; had the two crystals been their only source, with pure elements left over, the same cells would give 1.93 J/m², or less if those elements reacted in turn"]}, "run_times": ["structure search with the learned potential PET-MAD, 2 runs (102 to 152 atoms): 496 to 683 s each on 16 vCPUs (AMD EPYC).", "r²SCAN relaxation in our DFT code, 2 runs (102 to 152 atoms): 136 to 303 s each on 16 vCPUs (AMD EPYC, Intel Xeon).", "r²SCAN single point in our DFT code (102 atoms): 243 s on 16 vCPUs (AMD EPYC).", "r²SCAN single point in our DFT code (152 atoms): 167 s on 16 vCPUs (AMD EPYC)."]}